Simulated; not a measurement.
{"formula": "Y3Si2O6Cl5", "space_group": "C2/m", "property": "spin–orbit splittings at the band edges", "method": {"name": "r²SCAN with spin–orbit coupling", "program": "dft", "known_error": "In our tests on 11 semiconductors with no atom heavier than tellurium, r²SCAN's split-off energies were typically 5% under the measured ones (in Carrier and Wei, arXiv:cond-mat/0403409), while its gaps are usually too narrow, and its spin splittings have had only one test against measurement (Sakano et al., arXiv:1205.3005)."}, "notes": ["The bands, and so the gap, were made self-consistent with spin–orbit coupling, with no atom moved.", "The crystal has an inversion, which with time reversal keeps every level twofold, so no band's spins are split.", "Coordinates of k are in the reciprocal axes of the conventional cell.", "The remaining notes are on the crystal's structure and ground state.", "The gap in r²SCAN is typically 20 to 30% too narrow, by our tests."], "structure": {"cell": {"a": 10.576, "b": 10.384, "c": 11.619, "beta": 103.26}, "sites": [["Y", "4e", 0.25, 0.25, 0], ["Y", "8j", 0.1671, 0.2487, 0.67], ["Si", "8j", 0.0364, 0.1452, 0.1444], ["O", "4g", 0, 0.1399, 0], ["O", "4i", 0.0483, 0, 0.1956], ["O", "8j", 0.0874, 0.2194, 0.8284], ["O", "8j", 0.1744, 0.2183, 0.1716], ["Cl", "4i", 0.2218, 0, 0.6656], ["Cl", "4i", 0.3131, 0, 0.003], ["Cl", "4i", 0.3773, 0, 0.3578], ["Cl", "8j", 0.1055, 0.2201, 0.4205]], "relaxed_in": "r²SCAN", "starting_structure": "a measured one from the Crystallography Open Database"}, "values": {"r²SCAN_gap_without_the_coupling_eV": 5.15, "r²SCAN_gap_with_the_coupling_eV": 5.14, "valence_top_at": "Γ", "conduction_bottom_at": "zone-boundary point k = (1, 0, −0.5)", "valence_spin_splitting_meV": 0, "valence_spin_splitting_coefficient_α_eV_Å": 0, "conduction_spin_splitting_meV": 0, "conduction_spin_splitting_coefficient_α_eV_Å": 0}, "ground_state": {"method": "r²SCAN", "program": "dft", "energy_above_hull_meV_per_atom": 2, "magnetic_order": "none"}, "notes_on_the_results": {"notes": ["Without the coupling, neither edge is a threefold level that lies clear of the other bands, so no split-off energy is given."]}, "run_times": {"this_property": ["r²SCAN+SOC single point with band energies (32 atoms, 18 k-points, with a search for the band edges over many further k-points): 46 s on 16 vCPUs (AMD EPYC)."]}}